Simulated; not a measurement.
{"material": "amorphous SiO₂/largely crystalline HfO₂ with an oxide layer of 75% Y and 25% Mg", "family": "dipole layers between amorphous silica and largely crystalline hafnia", "design": {"dopant": "Mg", "codopant": "Y", "share": 75}, "added_cations_1e14_per_cm2": {"Mg": 1.81, "Y": 5.44}, "method": "Learned potentials made this structure. NEP89 quenched the two films, and PET-MAD relaxed them, and then, with every mass set to 25 u, melted the middle of the stack at 5000 K, held it at 3200 K for 4.5 ps, cooled it to 1400 K in 9 ps and then to 100 K, and relaxed it. r²SCAN at 500 eV (PAW, Γ point, dipole correction) then relaxed it for up to 12 steps, towards 0.12 eV/Å. Atoms tagged 0 stayed where the potentials put them, and those tagged 2 moved as one body. The undoped stacks' and crystalline oxides' values were calculated beforehand in the DFT code, with the same PAW files. A threshold shift is the vacuum step of a blank, which is the same stack with a layer of HfO₂, less this stack's.", "check_against_measurements": "This method missed its check: for six elements, differences between mean shifts were 0.32 V off, where 0.25 was allowed and predicting no change gives 0.44. That supports a large change's direction, and not its size. The other quantities are unchecked. Measured with Y alone, in other stacks: −0.14 V for 0.1 nm of its oxide, and −0.22 V for 0.7 nm (Zheng et al., IEEE Transactions on Electron Devices, 2022).", "limits": "There is no silicon channel, gate metal or fixed charge, and the layer was put at the interface by hand. The potentials have no explicit long-range electrostatics. PET-MAD's energies favour large dipoles more than r²SCAN's do, so it probably exaggerates differences between layers. The slab's free faces can set its gap. The melt's height is fixed by an assumed volume for each oxide, which the added thickness mostly repeats.", "note": "This is one small glass. Its step scatters from glass to glass by 0.6 to 1.2 V, depending on the layer, so only the mean of many is a prediction. A state's shares are as the DFT code divides it among the atoms, and another division would give other shares.", "zero_of_the_shifts": "The blank only adds HfO₂ to HfO₂, which should shift nothing, yet its vacuum step lies 0.26 ± 0.05 V from that of the stack with no layer, for an unknown cause. So the zero of these shifts is unsure by about that much, and those from the blank were mostly more negative than the measured ones.", "threshold_shift_of_all_cells_V": {"mean": -0.417, "standard_error": 0.074, "cells": 127, "mean_from_the_stack_with_no_layer": -0.151}, "r2SCAN": {"vacuum_step_hafnia_less_silica_eV": -1.293, "slab_gap_eV": 4.543, "highest_filled_state_shares": {"O": 0.94, "Si": 0.03, "Hf": 0.0, "Y": 0.02, "Mg": 0.01}, "lowest_empty_state_shares": {"O": 0.41, "Si": 0.0, "Hf": 0.59, "Y": 0.0, "Mg": 0.0}, "threshold_shift_V": -0.256, "largest_force_left_eV_per_angstrom": 0.109, "dopants": {"Mg": {"effective_coordination_number": 4.02, "oxygen_bond_angstrom": 2.007, "share_of_its_oxygens_on_Si": 0.44, "share_of_its_oxygens_on_Hf": 0.44}, "Y": {"effective_coordination_number": 4.94, "oxygen_bond_angstrom": 2.247, "share_of_its_oxygens_on_Si": 0.41, "share_of_its_oxygens_on_Hf": 0.5}}, "Si_O_Si_bridges": 44, "oxygens_on_one_Si": 8, "O_O_bonds": 0}, "structure_from_the_learned_potentials": {"cell_angstrom": [10.5, 10.5, 29.0], "elements": "O O Si O O O O O O O Si O O O Si Si O O Si Si O O Si Si O O Si O Si Si O Si Si Si Si Si O Si Si O Si O Si O O O O O Si O O O O O O Si O O O O O O O Si O O Si O O O O O Hf O O Hf O O O O O Hf Hf Hf O Hf O O O O Hf O O O Hf O O Hf Hf O O O O O O O Hf O O O Hf Hf Hf O O O O O O O O Hf O O O Hf Hf Hf O Hf O Hf O O Hf O O O O Hf Hf Hf O O Y O O O O Y Mg Y O O Mg Y Y O Y O O O O", "tags": "0101110100101101000010010111110001110000000001010000111101111101111110002112122122111122222122111122112112122111211221212211211212222112112212211111111111111111111", "positions_angstrom": [[8.918, 8.432, 8.44], [3.438, 10.162, 12.593], [9.775, 1.052, 7.207], [7.759, 10.119, 10.156], [7.848, 7.801, 13.258], [5.523, 0.742, 11.146], [4.837, 8.443, 8.038], [2.133, 4.158, 14.652], [6.283, 1.078, 8.654], [0.777, 1.049, 6.619], [6.79, 7.772, 12.044], [5.702, 6.305, 5.61], [9.706, 8.455, 10.912], [4.828, 6.606, 10.028], [7.134, 6.383, 6.482], [10.441, 9.537, 11.838], [3.78, 4.45, 5.355], [2.109, 9.531, 5.494], [1.842, 8.138, 6.336], [5.511, 2.351, 8.008], [10.016, 4.985, 13.92], [2.535, 3.349, 7.309], [4.111, 5.93, 6.006], [7.821, 3.86, 10.427], [6.579, 3.515, 7.786], [0.671, 8.824, 13.062], [0.535, 1.232, 10.019], [4.006, 4.939, 11.902], [1.174, 4.997, 13.644], [8.442, 8.667, 9.94], [4.159, 5.885, 7.63], [8.142, 3.76, 7.508], [2.794, 3.078, 8.878], [9.98, 1.598, 12.68], [2.718, 3.995, 11.52], [8.684, 4.172, 13.322], [8.94, 2.442, 6.907], [2.239, 0.499, 6.192], [9.228, 8.556, 6.85], [8.087, 7.658, 6.08], [5.133, 6.892, 8.473], [8.111, 5.044, 6.483], [3.501, 2.99, 6.044], [4.367, 2.756, 9.077], [4.866, 2.257, 6.534], [10.434, 2.183, 11.214], [2.849, 6.98, 5.687], [6.331, 4.522, 10.471], [3.508, 9.333, 8.368], [3.264, 0.193, 7.474], [6.653, 6.576, 8.024], [2.259, 8.384, 7.905], [7.384, 7.594, 10.537], [1.339, 4.624, 12.105], [2.982, 2.584, 12.189], [4.501, 9.994, 11.409], [0.204, 7.961, 6.392], [2.492, 4.248, 9.92], [7.605, 2.257, 10.618], [6.01, 6.342, 12.405], [5.552, 8.822, 11.932], [9.355, 0.12, 12.425], [8.663, 4.085, 9.019], [6.808, 0.913, 10.181], [3.724, 9.657, 9.964], [8.547, 4.516, 11.736], [5.291, 5.543, 11.163], [1.843, 1.843, 9.329], [8.853, 2.554, 13.379], [9.102, 10.183, 6.598], [2.8, 1.732, 5.262], [9.939, 0.973, 8.826], [10.346, 8.095, 23.312], [5.104, 0.099, 20.068], [8.621, 10.186, 20.079], [6.845, 2.847, 23.314], [1.295, 2.785, 19.34], [1.598, 4.141, 23.686], [3.345, 1.372, 21.924], [5.285, 8.002, 19.677], [10.344, 9.347, 21.728], [3.345, 2.846, 23.312], [5.066, 1.534, 18.409], [0.003, 9.445, 19.58], [4.839, 1.347, 15.452], [8.608, 6.418, 18.056], [8.596, 1.702, 23.738], [3.345, 6.623, 21.926], [6.846, 6.622, 21.926], [8.594, 9.39, 23.686], [8.596, 5.51, 22.213], [10.036, 7.623, 18.854], [10.346, 6.625, 21.922], [1.594, 1.7, 23.736], [1.782, 1.233, 18.102], [7.428, 4.415, 14.323], [6.378, 10.474, 17.828], [10.134, 3.872, 19.686], [3.346, 8.096, 23.313], [5.095, 1.7, 23.738], [1.742, 0.072, 20.033], [0.056, 0.126, 17.998], [10.345, 1.373, 21.926], [3.416, 2.645, 18.041], [3.504, 0.069, 18.006], [5.096, 6.95, 23.738], [4.975, 6.461, 18.257], [6.844, 9.346, 21.73], [10.344, 4.097, 21.732], [8.513, 2.802, 19.516], [6.79, 9.414, 19.595], [7.924, 9.622, 16.516], [6.847, 8.095, 23.313], [10.241, 5.101, 18.073], [1.815, 8.089, 19.598], [5.091, 4.141, 23.687], [8.592, 4.142, 23.688], [1.121, 6.952, 16.512], [6.846, 1.373, 21.926], [3.797, 8.041, 17.675], [8.598, 6.95, 23.738], [5.095, 0.26, 22.213], [7.664, 8.278, 18.165], [1.663, 1.286, 16.144], [3.345, 4.096, 21.728], [3.244, 3.972, 19.577], [6.852, 3.914, 19.549], [1.594, 0.26, 22.211], [4.92, 5.271, 19.98], [5.095, 5.51, 22.214], [5.095, 9.39, 23.686], [8.594, 0.261, 22.213], [6.845, 4.095, 21.73], [1.557, 5.229, 20.107], [3.507, 9.147, 19.508], [1.593, 9.391, 23.684], [0.618, 1.432, 13.801], [8.296, 1.026, 15.914], [3.346, 9.345, 21.729], [10.346, 2.846, 23.314], [1.28, 6.527, 18.44], [1.594, 5.511, 22.214], [1.594, 6.95, 23.738], [8.556, 5.35, 20.085], [10.183, 7.484, 14.727], [3.129, 5.46, 18.064], [5.124, 2.784, 19.956], [0.906, 10.352, 10.793], [6.474, 8.823, 15.511], [4.513, 9.606, 16.07], [10.358, 0.661, 15.595], [3.005, 6.292, 15.652], [6.823, 5.507, 18.216], [3.55, 8.215, 14.823], [2.556, 8.538, 13.245], [6.761, 2.437, 15.585], [6.719, 6.596, 14.834], [9.688, 9.298, 15.664], [2.751, 1.945, 14.236], [8.525, 6.684, 16.068], [1.609, 6.547, 13.859], [5.135, 6.082, 16.225], [6.394, 2.876, 17.68]]}, "structure_after_r2SCAN": {"cell_angstrom": [10.5, 10.5, 29.0], "elements": "O O Si O O O O O O O Si O O O Si Si O O Si Si O O Si Si O O Si O Si Si O Si Si Si Si Si O Si Si O Si O Si O O O O O Si O O O O O O Si O O O O O O O Si O O Si O O O O O Hf O O Hf O O O O O Hf Hf Hf O Hf O O O O Hf O O O Hf O O Hf Hf O O O O O O O Hf O O O Hf Hf Hf O O O O O O O O Hf O O O Hf Hf Hf O Hf O Hf O O Hf O O O O Hf Hf Hf O O Y O O O O Y Mg Y O O Mg Y Y O Y O O O O", "tags": "0101110100101101000010010111110001110000000001010000111101111101111110002112122122111122222122111122112112122111211221212211211212222112112212211111111111111111111", "positions_angstrom": [[8.918, 8.432, 8.44], [3.422, 10.256, 12.579], [9.775, 1.052, 7.207], [7.767, 10.16, 10.154], [7.822, 7.918, 13.167], [5.519, 0.784, 11.146], [4.837, 8.443, 8.038], [2.121, 4.271, 14.52], [6.283, 1.078, 8.654], [0.777, 1.049, 6.619], [6.752, 7.841, 11.977], [5.702, 6.305, 5.61], [9.697, 8.505, 10.915], [4.804, 6.635, 10.021], [7.134, 6.383, 6.482], [10.387, 9.629, 11.83], [3.78, 4.45, 5.355], [2.109, 9.531, 5.494], [1.842, 8.138, 6.336], [5.511, 2.351, 8.008], [10.002, 5.076, 13.841], [2.535, 3.349, 7.309], [4.111, 5.93, 6.006], [7.798, 3.898, 10.406], [6.579, 3.515, 7.786], [0.646, 8.967, 13.058], [0.516, 1.285, 10.012], [3.975, 4.99, 11.885], [1.145, 5.098, 13.523], [8.442, 8.708, 9.931], [4.159, 5.885, 7.63], [8.142, 3.76, 7.508], [2.794, 3.078, 8.878], [9.924, 1.697, 12.631], [2.686, 4.073, 11.441], [8.666, 4.289, 13.248], [8.94, 2.442, 6.907], [2.239, 0.499, 6.192], [9.228, 8.556, 6.85], [8.087, 7.658, 6.08], [5.133, 6.892, 8.473], [8.111, 5.044, 6.483], [3.501, 2.99, 6.044], [4.367, 2.756, 9.077], [4.866, 2.257, 6.534], [10.382, 2.263, 11.16], [2.849, 6.98, 5.687], [6.298, 4.544, 10.453], [3.508, 9.333, 8.368], [3.264, 0.193, 7.474], [6.653, 6.576, 8.024], [2.259, 8.384, 7.905], [7.355, 7.644, 10.481], [1.294, 4.698, 11.99], [2.935, 2.64, 12.049], [4.473, 10.057, 11.387], [0.204, 7.961, 6.392], [2.5, 4.314, 9.841], [7.58, 2.299, 10.626], [5.998, 6.401, 12.362], [5.492, 8.854, 11.879], [9.294, 0.218, 12.387], [8.663, 4.085, 9.019], [6.806, 0.945, 10.183], [3.697, 9.689, 9.956], [8.542, 4.617, 11.665], [5.271, 5.573, 11.148], [1.836, 1.867, 9.331], [8.796, 2.667, 13.313], [9.102, 10.183, 6.598], [2.8, 1.732, 5.262], [9.939, 0.973, 8.826], [10.338, 8.365, 23.109], [5.099, 0.371, 19.872], [8.609, 10.448, 19.876], [6.838, 3.117, 23.111], [1.301, 3.053, 19.14], [1.591, 4.41, 23.483], [3.338, 1.642, 21.722], [5.27, 8.262, 19.512], [10.336, 9.617, 21.525], [3.338, 3.116, 23.109], [5.061, 1.775, 18.182], [-0.017, 9.714, 19.38], [4.826, 1.517, 15.328], [8.603, 6.649, 17.923], [8.588, 1.972, 23.536], [3.338, 6.893, 21.724], [6.839, 6.892, 21.723], [8.586, 9.66, 23.483], [8.588, 5.78, 22.011], [10.033, 7.904, 18.641], [10.339, 6.894, 21.72], [1.587, 1.97, 23.534], [1.803, 1.465, 17.936], [7.404, 4.566, 14.221], [6.365, 10.691, 17.634], [10.146, 4.134, 19.491], [3.338, 8.366, 23.111], [5.088, 1.97, 23.535], [1.73, 0.349, 19.828], [0.045, 0.393, 17.797], [10.338, 1.643, 21.723], [3.406, 2.884, 17.836], [3.506, 0.293, 17.823], [5.089, 7.22, 23.535], [4.964, 6.702, 18.101], [6.837, 9.616, 21.527], [10.337, 4.367, 21.529], [8.525, 3.068, 19.315], [6.772, 9.672, 19.404], [7.861, 9.79, 16.336], [6.839, 8.365, 23.11], [10.256, 5.37, 17.896], [1.795, 8.37, 19.428], [5.084, 4.411, 23.484], [8.585, 4.412, 23.485], [1.142, 7.161, 16.335], [6.838, 1.643, 21.724], [3.758, 8.264, 17.525], [8.59, 7.22, 23.536], [5.088, 0.53, 22.01], [7.622, 8.481, 18.011], [1.73, 1.36, 15.979], [3.338, 4.366, 21.526], [3.23, 4.213, 19.378], [6.847, 4.14, 19.343], [1.587, 0.53, 22.008], [4.899, 5.526, 19.801], [5.088, 5.78, 22.011], [5.087, 9.66, 23.484], [8.587, 0.531, 22.01], [6.838, 4.365, 21.528], [1.548, 5.494, 19.917], [3.503, 9.398, 19.332], [1.586, 9.661, 23.482], [0.576, 1.561, 13.728], [8.277, 1.169, 15.75], [3.338, 9.615, 21.526], [10.338, 3.116, 23.111], [1.284, 6.803, 18.274], [1.587, 5.78, 22.011], [1.587, 7.22, 23.536], [8.565, 5.612, 19.89], [10.178, 7.608, 14.649], [3.117, 5.689, 17.888], [5.118, 3.037, 19.731], [0.882, 10.421, 10.806], [6.405, 8.959, 15.369], [4.44, 9.758, 15.869], [10.369, 0.762, 15.552], [2.99, 6.36, 15.504], [6.808, 5.738, 18.056], [3.565, 8.259, 14.668], [2.524, 8.59, 13.132], [6.765, 2.579, 15.374], [6.691, 6.738, 14.745], [9.644, 9.42, 15.572], [2.753, 2.023, 14.101], [8.503, 6.821, 15.937], [1.579, 6.647, 13.7], [5.1, 6.236, 16.097], [6.418, 3.086, 17.47]]}, "run_times": ["melt and quench of 2 cells with the learned potential PET-MAD, 64 runs (163 atoms): 2,088 to 6,359 s each on 4 vCPUs (AMD EPYC, Intel Xeon).", "r²SCAN relaxation, 127 runs (163 atoms): 118 to 863 s each on 16 vCPUs (AMD EPYC, Intel Xeon).", "HSE06 single point, 4 runs (163 atoms): 732 to 803 s each on 16 vCPUs (AMD EPYC, Intel Xeon)."]}